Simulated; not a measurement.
{"formula": "La2YSnC", "space_group": "P4/mmm", "property": "optical response and colour of a metal", "method": {"name": "r²SCAN", "program": "dft", "known_error": "In our tests on 21 metals, its reflectance near 633 nm missed the measured one by 4 percentage points in the median, but by 19 to 28 in copper, TiN and AuAl₂, and in an earlier test by 38 in VN."}, "notes": ["The spectrum is that of independent particles, without local fields or spin–orbit coupling. The free electrons' damping isn't calculated, but taken as 0.1 eV. The transitions between bands are smeared by 0.1 eV, and their lifetimes, which would smooth peaks and dips, are left out.", "A reflectance is a flat surface's at normal incidence, and the colour is that of its mirror reflection in daylight. They and ε are means over polarisations. The film is free-standing and has that mean ε, and the sunlight is AM1.5G. The sphere is far smaller than the wavelength, and a value for a range is a mean over photon energy. The dip is the lowest clear local minimum from 390 to 750 nm, and its place is only rough.", "r²SCAN misplaces the f levels of La, so the transitions from or to them are unreliable.", "The lowest plasmon is taken as the first energy at which ε₁ rises through zero with an ε₂ under 2, or under 5 if that zero is sharp. The strongest peak of energy loss can lie far higher. Over 8 eV ε₁ often grazes zero, so the plasmon can be many eV wide, and another zero could have counted. Its energy hasn't been tested against measurement."], "structure": {"cell": {"a": 5.217, "c": 4.943}, "sites": [["La", "2e", 0, 0.5, 0.5], ["Y", "1a", 0, 0, 0], ["Sn", "1c", 0.5, 0.5, 0], ["C", "1b", 0, 0, 0.5]], "relaxed_in": "r²SCAN", "starting_structure": "a calculated one from the Alexandria database"}, "values": {"unscreened_plasma_energy_of_free_electrons_eV": 3.03, "least_unscreened_plasma_energy_over_polarisations_eV": 2.98, "polarisation_of_plasmon_and_onset": "none, as they are those of the mean ε", "lowest_plasmon_eV": 12.9, "interband_onset_eV": null, "reflectance_percent": {"450 nm": 43, "550 nm": 41, "633 nm": 42, "650 nm": 41}, "permittivity_at_633_nm": {"ε1": 7.0, "ε2": 14}, "dip_in_reflectance": {"wavelength_nm": 720, "reflectance_percent": 39}, "interband_ε2": {"0.5 eV": 6.2, "0.75 eV": 17, "1 eV": 24, "1.25 eV": 19, "1.5 eV": 13, "2 eV": 14, "3 eV": 14, "5 eV": 8.4}, "colour_CIELAB": {"L*": 71, "a*": 1, "b*": -2, "C*": 3}, "sunlight_absorbed_by_an_opaque_piece_percent": 55, "daylight_through_a_10_nm_film_percent": 32, "width_of_hyperbolic_range_eV": 0.0, "absorption_of_a_small_sphere_in_water_um2_per_um3": {"400 to 700 nm": 14, "700 to 1350 nm": 7.1}, "mean_interband_ε2_from_800_to_2500_nm": 18}, "ground_state": {"method": "r²SCAN", "program": "dft", "energy_above_hull_meV_per_atom": 37, "magnetic_order": "none"}, "notes_on_the_results": {"notes": ["The free electrons' plasma energy is 3.03 eV (3.0 across c and 3.1 along c). The mean ε₁ first rises through zero at 0.53 eV, but with an ε₂ of 13 that is too damped to count as a plasmon. The lowest zero that is sharp, or has little loss, is the plasmon at 12.90 eV.", "Up to 8 eV, the mean ε₂ of the transitions between bands has local peaks of 25 at 1.0 eV and 15 at 2.9 eV. It is already over 1 at 0.3 eV, the lowest energy that is looked at, so no onset is given. A clear window, in which it stays under 1 just above the plasmon, is looked for only where the plasmon lies under 5 eV.", "At 633 nm, depending on the polarisation, it reflects 43% across c and 39% along c, a contrast of 5 points by the unrounded values.", "The absorption of a small sphere of it in water has no strong, clear peak between 0.5 and 5 eV, but rises to 60 μm² per μm³ by 5 eV. The sphere's plasmon needs ε₁ near −3.5 and a small ε₂.", "From 4.26 eV to 4.50 eV, ε₁ is negative for one polarisation and positive for another, and that is the widest of several such stretches. But to count as hyperbolic it has to be larger in size than ε₂ in both, and no such range is 0.05 eV wide. Within that stretch it comes nearest at 4.39 eV, where ε is −1.9 + 10i across c and 1.9 + 10i along c."]}, "run_times": {"this_property": ["r²SCAN single point with independent-particle optics (5 atoms, 432 k-points, 96 bands, k·p interpolation between the k-points): 59 s on 4 vCPUs (AMD EPYC)."]}}